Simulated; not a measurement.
{"formula": "Ti3PtO", "space_group": "I4/mcm", "property": "orbital make-up of the electronic states", "method": {"name": "r²SCAN, with Löwdin's projections of the states", "program": "our DFT code", "known_error": "In our tests on 61 crystals, our DFT code and VASP agreed within 0.05 eV on a centre and 1 point on a share nine times in ten, but another choice of orbitals often changes a share by 10 to 60% of itself, and typically moves a centre by 0.1 eV, or by 0.3 for an early metal's d and 0.7 for a metal's p."}, "notes": ["Our DFT code projects the states on free atoms' orbitals, made orthogonal by Löwdin's method, and our own script averages over energy, so counts and shares are approximate.", "A shell's centre is the mean energy of the middle 80% of its filled states, over all its element's atoms, and its marks are the means around their 10% and 90% points. Its count includes its share of the bonds, so a formally empty shell has one too.", "What a shell has below the lowest energy that is counted, as in the 2s bands of N, O and F, is left out, so its count can be short.", "Energies are from the Fermi level, and states are counted down to −12 eV. A shell may have gaps between its marks, so its centre is a mean and needn't be a level. Weight in a distant band can pull a mark far out, and the centre too.", "Densities of states are of both spins, and are converged to about 5%, except beside narrow peaks and in dips. Those at the Fermi level are averaged over about 0.1 eV, so beside a steep edge they take in its tail.", "The rest of the states lies in shells that aren't named, such as most elements' outer s, or in no orbital, as between the atoms. Most metals' empty p shells aren't projected on, so their neighbours' counts and shares take in part of that weight.", "These states are calculated without spin–orbit coupling, which would split Pt 5d."], "caution": "The crystal's structure or ground state is in some doubt; see the notes after the results.", "structure": {"cell": {"a": 5.682, "c": 8.415}, "sites": [["Ti", "4a", 0, 0, 0.25], ["Ti", "8h", 0.2077, 0.7077, 0], ["Pt", "4b", 0, 0.5, 0.25], ["O", "4c", 0, 0, 0]], "relaxed_in": "r²SCAN", "starting_structure": "a calculated one, made by putting other elements into a structure from the Materials Project or the Crystallography Open Database and relaxing it with the learned potential PET-OMat"}, "values": {"filled_shells": {"Ti 3d": {"electrons_per_atom": 2.8, "centre_eV": -2.17, "lower_mark_eV": -6.6, "upper_mark_eV": -0.3}, "Pt 5d": {"electrons_per_atom": 8.9, "centre_eV": -4.11, "lower_mark_eV": -4.7, "upper_mark_eV": -2.7}, "O 2p": {"electrons_per_atom": 4.9, "centre_eV": -8.1, "lower_mark_eV": -8.9, "upper_mark_eV": -6.9}}, "states_at_the_fermi_level_per_eV_per_atom": 0.71, "mean_states_per_eV_per_atom_in_ranges_from_the_fermi_level": {"−1.5 to 0 eV": 0.76, "−0.3 to 0 eV": 0.72, "0 to 0.3 eV": 0.77, "0 to 1.5 eV": 0.99}, "shares_at_the_fermi_level_percent": {"Ti 3d": 86, "Pt 5d": 9, "O 2p": 1, "the rest": 4}, "states_at_the_fermi_level_per_eV_per_atom_of_its_element": {"Ti 3d": 1.01, "Pt 5d": 0.32, "O 2p": 0.038}}, "ground_state": {"method": "r²SCAN", "program": "our DFT code", "energy_above_hull_meV_per_atom": 0, "magnetic_order": "ferromagnetic"}, "notes_on_the_results": {"notes": ["Within 1.5 eV of the Fermi level the density of states, per eV and atom and averaged over about 0.1 eV, is highest (1.20) at +0.50 eV. Within 1.5 eV of the Fermi level it is lowest (0.53) at −0.60 eV.", "The remaining notes are on the crystal's structure and ground state.", "DFT often gives a metal weak moments that the real one lacks, so this one's may not be real."]}, "run_times": {"this_property": ["Our DFT code, r²SCAN single point with density of states (10 atoms, 9×9×9 k-mesh, 16×16×16 k-mesh for the density of states, spin-polarised): 57 s on 16 vCPUs (AMD EPYC)."]}}